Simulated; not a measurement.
{"formula": "HgCoBr4", "space_group": "P-42c", "property": "relaxed structure and formation energy", "method": {"name": "r²SCAN+U+rVV10 (U = 2.3 eV on Co)", "program": "dft", "known_error": "On oxides and halides with a U in our tests, it missed measured formation enthalpies by 0.03 eV per atom and volumes by 2% on average. Its competing phases and elements may have used any of our builds. Put on one zero, their energies agreed within 0.13 meV per atom in nine of ten, but about one magnetic run in fifty ended in another state."}, "notes": ["A learned potential took the relaxation's first steps, and DFT finished it. No distortion of lower symmetry was looked for, except any that an order of spins or orbitals brings, so the crystal may be unstable against one.", "The values with spin–orbit coupling rest on a further run, with no atom moved and the spins started along c. All the others leave it out.", "The hull is built from a list of measured and predicted phases of these elements, in the same method. Most of those were relaxed by a learned potential and then loosely by DFT, which in a few left the potential's cell as it was.", "The energies of the metals with a U, and of O₂, F₂ and Cl₂, each have a shift that is fitted to measured formation enthalpies.", "The formation energy is relative to solid Hg, Co's fitted energy and solid Br₂.", "Our list of phases has no other structure of this formula, so none was compared.", "In our tests on five chlorides and bromides, the gap in r²SCAN with a U was up to 1.5 eV too narrow.", "r²SCAN+U+rVV10 can choose the wrong magnetic order, or give one to a crystal that really has none."], "caution": "Some of these results are doubtful; see the notes after them.", "values": {"formation_energy_eV_per_atom": -0.561, "energy_above_hull_meV_per_atom": 50, "band_gap_eV": 2.09, "gap_is_direct": true, "least_direct_gap_eV": 2.09, "density_g_per_cm3": 5.17, "volume_Å3_per_atom": 30.98, "magnetic_order": "ferromagnetic", "kind_of_order_is_decided_in_this_method": false, "net_moment_μB_per_formula_unit": 3.0, "formation_energy_with_spin_orbit_eV_per_atom": -0.559, "band_gap_with_spin_orbit_eV": 2.05, "dimensions_of_bonding": 3, "is_polar": false, "nearest_neighbours_Å": {"Co–Br": 2.42, "Hg–Br": 2.64}, "neighbours": {"Hg": "4 Br at 2.64 Å [HgBr₄ tetrahedron]", "Co": "4 Br at 2.42 Å [CoBr₄ tetrahedron, angles 101 to 114°]", "Br": "1 Co at 2.42 Å and 1 Hg at 2.64 Å (Co–Br–Hg 105°)"}, "lowest_mixture_of_other_formulas": [{"formula": "CoBr2", "space_group": "P-3m1", "share_of_atoms": 0.5, "formation_energy_eV_per_atom": -0.679, "structure_is_from": "the Materials Project"}, {"formula": "HgBr2", "space_group": "Cmc2_1", "share_of_atoms": 0.5, "formation_energy_eV_per_atom": -0.542, "structure_is_from": "the Materials Project"}], "energy_above_that_mixture_meV_per_atom": 50}, "structure": {"cell": {"a": 5.78, "c": 11.129}, "sites": [["Hg", "2e", 0, 0, 0], ["Co", "2b", 0.5, 0, 0.25], ["Br", "8n", 0.2663, 0.2704, 0.6322]], "relaxed_in": "r²SCAN+U+rVV10 (U = 2.3 eV on Co)", "before_relaxation": {"source": "a calculated one from the Alexandria database", "space_group": "P-42c", "cell": {"a": 6.237, "c": 10.936}, "sites": [["Hg", "2e", 0, 0, 0], ["Co", "2b", 0.5, 0, 0.25], ["Br", "8n", 0.2363, 0.2808, 0.6314]]}}, "notes_on_the_results": {"notes": ["Another state ties with parallel spins, which are shown by convention.", "The lowest orders that were compared lie within 1 meV per magnetic atom of each other, so in this method the crystal would order only below about 10 K, if at all, unless other pairs of spins couple more strongly.", "Through its 4 Br, Hg shares corners with 4 Co. Through its 4 Br, Co shares corners with 4 Hg.", "The magnetic order is undecided, since the lowest states are too close to rank with confidence.", "The gap depends on the order: in r²SCAN+U+rVV10 and on the same k-points, another state, with opposed spins and no net moment, has a gap that is 0.19 eV wider.", "Occupations of the d shells' natural orbitals, out of 1 for each spin, with U = 2.3 eV on Co: Co, majority 1.00 × 5 and minority 1.00, 0.99, 0.13, 0.12, 0.10.", "The electrons with a U may settle in several states, and this is the lowest that a search found in this cell.", "The band gap is direct, at Γ. Both edges of the gap belong to the majority spin."]}, "run_times": {"relaxation_and_ground_state": ["The learned potential PET-OMat, first guess at the structure, which DFT may not use (12 atoms): 9 s on 4 vCPUs (Intel Xeon).", "r²SCAN+U+rVV10 single point, 10 runs (12 atoms, spin-polarised): from 15 s (16 k-points, light settings) to 56 s (100 k-points) on 4 vCPUs (Intel Xeon), summing to 5.1 min.", "r²SCAN+U+rVV10 single point, 10 runs (spin-polarised): from 13 s (24 atoms, 18 k-points, light settings) to 57 s (48 atoms, 32 k-points) on 16 vCPUs (Intel Xeon), summing to 4.7 min.", "r²SCAN+U+rVV10 search for the lowest filling of the orbitals, 2 runs (12 atoms, 8 k-points, spin-polarised, light settings): 27 s to 2.8 min each on 4 vCPUs (Intel Xeon).", "r²SCAN+U+rVV10 relaxation, 2 runs (12 atoms, spin-polarised): 15 s (32 k-points, 2 steps) and 27 s (36 k-points, 7 steps) on 16 vCPUs (Intel Xeon).", "r²SCAN+U+rVV10 single point (12 atoms, 32 k-points, light settings): 29 s on 4 vCPUs (Intel Xeon).", "r²SCAN+U+rVV10 single point with band energies, 2 runs (12 atoms, 128 k-points, spin-polarised): 16 s (bands at 3 k-points) and 72 s (bands at 42 k-points) on 16 vCPUs (Intel Xeon).", "r²SCAN+U+rVV10 single point with band energies (12 atoms, 16 k-points, bands at 13 k-points, spin-polarised): 33 s on 4 vCPUs (Intel Xeon).", "r²SCAN+U+rVV10+SOC single point with band energies (12 atoms, 16 k-points, bands at 13 k-points): 28 s on 16 vCPUs (Intel Xeon).", "Together these used 2.6 vCPU-hours."]}}